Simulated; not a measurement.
{"subject": "A step of wet etching: the Ge–Ge bond of GeH₂(GeH₃)–GeH₃, attacked in water by F⁻ with NH₄⁺, with 3 further water molecules", "context": "The cluster is a free molecule that stands for one site of germanium, with no lattice to hold it. The etchant is met in ammonium fluoride. Clusters and etchants are crossed systematically, so this needn't be a workable etch, and one step's rate isn't a film's etch rate.", "cluster_smiles": "[GeH3][GeH2:1][GeH3:2]", "etchant_smiles": "[F-:3].[NH4+]", "numbered_atoms": "1 is the centre, 2 leaves it, and 3 or an atom like it attacks. Protons on N, O, S and halogens are free to move, so the names are of the starting forms.", "total_charge": 0, "method": {"search": "A learned potential (OrbMol-v2), with a correction for the solvent that we fitted to DFT, searched at random for the complexes, intermediates and saddles, with protons passing directly or by way of the other molecules. It kept only paths on which the named etchant breaks the named bond, though a water may bind the centre too, and which leave the cluster's other bonds whole. So an attack by another of the molecules, on another bond or on a capping group may be faster. Most of that search ran on a quicker network that we taught to copy the potential, which then refined the lowest. All structures are closed shells, so no path by way of radicals, or of the solid's own electrons and holes, was searched.", "structures_and_vibrations": "B3LYP-D4 in PySCF, in a C-PCM continuum of water with SMD's radii (but at least 2 Å for metals), then converged the lowest candidates, followed each saddle downhill to both its ends by relaxations in short steps, and gave the vibrations, by differences of its forces. Its basis is def2-SVP on H to F, and def2-TZVP on heavier atoms without the main groups' f functions, with diffuse functions on N, chalcogens and halogens. Every structure, vibration and energy here is from DFT or beyond. ", "energies": "Final energies are single points by PySCF, in the def2-TZVPD basis with density fitting, in SMD's continuum of water at 25 °C, with SMD18's radii for Br and I and at least 2 Å for each metal. Elements past Kr have def2's scalar-relativistic core potentials, and there is no other relativity, no spin–orbit coupling and no counterpoise correction. The second continuum is C-PCM, with 1.2 times the van der Waals radii (1.32 Å for H, and at least 2.4 Å for metals) and no surface tensions. The values in a vacuum are on the same structures. There most ions with two or more negative charges don't bind their last electrons, which only the basis holds in. CCSD(T) is a composite estimate of its basis limit in a vacuum, with ωB97M-V's solvation energy added: Hartree–Fock in quadruple zeta, MP2's correlation extrapolated from triple and quadruple zeta (both by PySCF), and Psi4's DLPNO-CCSD(T) less its local MP2 in triple zeta, with its normal cut-offs, but for a tight one on pairs and looser ones on triples. The bases are jun-cc-pV(n+d)Z for H, B to F and Al to Cl, cc-pwCVnZ for the d block, and aug-cc-pwCVnZ less its highest diffuse shell for the heavier p block, with core potentials from Cu on. The d block's outer cores and the heavier p block's d shells are correlated, and other cores are frozen. On 14 small reactions of ours, the local approximation was 0.014 eV (0.6% of their mean size) from canonical CCSD(T) on average, and at most 0.04 eV (3%), and bound every complex a little too weakly.", "charges_and_bond_orders": "Charges, Wiberg's bond orders (both in intrinsic atomic orbitals) and frontier levels are ωB97M-V's in SMD. Atoms are numbered by their lines in that point's own structure, and angles are in degrees.", "free_energies": "A free energy adds to each method's energy the zero-point and thermal terms of a rigid rotor and harmonic oscillator, with Grimme's free-rotor entropy for soft modes, at 1 mol/L. Each state is the lowest arrangement that was found for it, with no symmetry number or entropy of conformers, so values are for one bond. Changes of conformer and of hydrogen bonds, the moves of protons away from an intermediate's centre or within the reactants' and products' complexes, and a metal's uptake of water are all taken to be fast.", "barriers_and_rates": "The barrier is the largest rise in free energy along the path, from the separate reactants, their complex, or any intermediate that is reached before that rise's top. B3LYP-D4, with estimated thermal terms, judges which minima off the path are so reached. But where such a minimum seemed deep enough to raise the barrier, and its way in lay within about 30 kJ/mol of that top, ωB97M-V at 25 °C settles it for all methods. Every method's barrier is along the path that is lowest by ωB97M-V, which needn't be its own lowest. Rates are Eyring's, with no tunnelling or recrossing. The continuum is that of pure water at 25 °C at every temperature, which is a rough stand-in for a hot or concentrated bath, and its own entropy is counted in the energy. Bringing molecules together costs a gas's entropy here, so a barrier from the separate reactants probably grows too fast with temperature, by roughly 15 kJ/mol in 100 K, and these rates give no reliable activation energy."}, "known_errors": "These calculations missed their check against measurements, in every method. On 31 measured rates of molecules in water, ωB97M-V's barriers are 13 kJ/mol (17%) off on average, which is over a hundredfold in rate. It orders 49 of 53 clearly different pairs of molecules' rates rightly, but its differences are about as far off as the measured ones are large. Against 19 etch rates of Si, Ge and their compounds, each taken as one site's barrier, it's 27 kJ/mol (30%) off, and orders only 16 of 21 clear pairs rightly, so it doesn't predict selectivities. Its 22 activation energies are 30 kJ/mol (51%) too low on average. No molecule tested an oxidation, fluoride's attack on Si, or any bond of Si or Ge but Si–O, and nothing tested HfO₂, ZrO₂, a low-k film or any III–V compound but AlN. For bonds of Ge, ωB97M-V rightly makes SiGe slower than Si in TMAH, but with a barrier 40 kJ/mol (46%) too high. That of Ge in H₂O₂ is 57 (83%) too high, which wrongly makes it slower than Si there, though it really etches far faster. In our own tests, three new searches in place of the one, with an earlier and less thorough way of following them up, moved 102 barriers by 4 kJ/mol (6%) on average, 13 of them by over 10, and by at most 26. Converging and vibrating the structures again in a triple-zeta basis on every atom moved 21 smaller cases' barriers by 1.2 kJ/mol (1.4%) on average, and by at most 4. The forces leave out the grid's response. Adding it, on a finer grid, moved 34 structures' free energies by 0.3 kJ/mol on average (0.4% of a typical barrier), and by at most 3.", "separate_reactants": {"about": "The zero of every level is the cluster alone at 1 mol/L, and the etchant together with its waters at 1 mol/L, each in the continuum. That leaves out the coming together of F⁻ and NH₄⁺ from a dilute bath, whose free energy is −6 kJ/mol by ωB97M-V at 1 mol/L, from three waters round each. The etchant's waters are arranged as in a further search, for forms with fewer hydrogen bonds, whose softer vibrations lower the free energy. ", "cluster": {"centre": "Ge2", "centre's_charge": 0.15, "centre's_neighbours": [{"atoms": "Ge2–Ge3", "group": "GeH₃, which leaves", "length_ang": 2.437, "bond_order": 0.99, "charge": 0.28}, {"atoms": "Ge2–Ge1", "group": "GeH₃", "length_ang": 2.437, "bond_order": 0.99, "charge": 0.28, "angle_from_the_leaving_atom": 111}, {"atoms": "Ge2–H7", "group": "H", "length_ang": 1.546, "bond_order": 0.97, "charge": -0.08, "angle_from_the_leaving_atom": 110}, {"atoms": "Ge2–H8", "group": "H", "length_ang": 1.546, "bond_order": 0.97, "charge": -0.08, "angle_from_the_leaving_atom": 110}], "highest_filled_eV": -9.348, "lowest_empty_eV": 1.337}, "etchant_with_its_waters": {"molecules": "F⁻ + NH₄⁺ + 3 H₂O", "highest_filled_eV": -11.274, "imaginary_modes_counted_as_real_per_cm": ["50i", "33i", "23i", "15i"]}}, "mechanism": "direct: no adduct of the new group was found to lie on the path", "lowest_path_found": [{"point": "the reactants' complex", "molecules": "Ge₃H₈ + F⁻ + NH₄⁺ + 3 H₂O", "free_energy_at_25_C_kJ_per_mol": {"ωB97M-V": 35.8, "PBE0-D3(BJ)": 30.5, "r²SCAN-D4": 35.0, "LC-ωPBE-D3(BJ)": 34.3, "ωB97M-V in C-PCM": 49.9}, "energy_without_thermal_terms_by_ωB97M-V_kJ_per_mol": -31.7, "centre": "Ge2", "centre's_charge": 0.14, "centre's_neighbours": [{"atoms": "Ge2–Ge3", "group": "GeH₃, which leaves", "length_ang": 2.437, "bond_order": 0.99, "charge": 0.27}, {"atoms": "Ge2–Ge1", "group": "GeH₃", "length_ang": 2.435, "bond_order": 1.0, "charge": 0.27, "angle_from_the_leaving_atom": 110}, {"atoms": "Ge2–H12", "group": "H", "length_ang": 1.546, "bond_order": 0.97, "charge": -0.07, "angle_from_the_leaving_atom": 109}, {"atoms": "Ge2–H13", "group": "H", "length_ang": 1.542, "bond_order": 0.96, "charge": -0.08, "angle_from_the_leaving_atom": 110}]}, {"point": "held point 1", "what": "No lower saddle was found for this part, in which Ge2–F4 forms and Ge2–Ge3 breaks. In its place this is the structure relaxed with Ge2–Ge3 held apart, from which DFT falls to the bonded side when it's let go.", "force_left_on_that_bond_eV_per_ang": 0.13, "free_energy_at_25_C_kJ_per_mol": {"ωB97M-V": 149.7, "PBE0-D3(BJ)": 154.0, "r²SCAN-D4": 154.7, "LC-ωPBE-D3(BJ)": 170.3, "ωB97M-V in C-PCM": 153.4}, "energy_without_thermal_terms_by_ωB97M-V_kJ_per_mol": 89.4, "centre": "Ge2", "centre's_charge": 0.72, "centre's_neighbours": [{"atoms": "Ge2–Ge3", "group": "GeH₃, which leaves", "length_ang": 3.996, "bond_order": 0.05, "charge": -0.41}, {"atoms": "Ge2–Ge1", "group": "GeH₃", "length_ang": 2.439, "bond_order": 0.97, "charge": 0.27, "angle_from_the_leaving_atom": 72}, {"atoms": "Ge2–F4", "group": "F", "length_ang": 1.846, "bond_order": 0.54, "charge": -0.59, "hydrogen_bonds_accepted": 1, "angle_from_the_leaving_atom": 168}, {"atoms": "Ge2–H12", "group": "H", "length_ang": 1.534, "bond_order": 0.94, "charge": -0.09, "angle_from_the_leaving_atom": 91}, {"atoms": "Ge2–H13", "group": "H", "length_ang": 1.536, "bond_order": 0.95, "charge": -0.08, "angle_from_the_leaving_atom": 72}], "other_imaginary_modes_counted_as_real_per_cm": ["13i"]}, {"point": "intermediate 1", "what": "an intermediate with the bond broken and a new group on the centre", "molecules": "Ge₂H₅F + GeH₃⁻ + NH₄⁺ + 3 H₂O", "free_energy_at_25_C_kJ_per_mol": {"ωB97M-V": 147.4, "PBE0-D3(BJ)": 150.3, "r²SCAN-D4": 150.3, "LC-ωPBE-D3(BJ)": 170.8, "ωB97M-V in C-PCM": 142.5}, "energy_without_thermal_terms_by_ωB97M-V_kJ_per_mol": 80.8, "centre": "Ge2", "centre's_charge": 0.66, "centre's_neighbours": [{"atoms": "Ge2–Ge3", "group": "GeH₃, which leaves", "length_ang": 3.57, "bond_order": 0.08, "charge": -0.32}, {"atoms": "Ge2–Ge1", "group": "GeH₃", "length_ang": 2.433, "bond_order": 0.97, "charge": 0.27, "angle_from_the_leaving_atom": 82}, {"atoms": "Ge2–F4", "group": "F", "length_ang": 1.891, "bond_order": 0.47, "charge": -0.63, "hydrogen_bonds_accepted": 1, "angle_from_the_leaving_atom": 160}, {"atoms": "Ge2–H12", "group": "H", "length_ang": 1.536, "bond_order": 0.94, "charge": -0.08, "angle_from_the_leaving_atom": 98}, {"atoms": "Ge2–H13", "group": "H", "length_ang": 1.53, "bond_order": 0.94, "charge": -0.09, "angle_from_the_leaving_atom": 66}]}, {"point": "held point 2", "what": "No lower saddle was found for this part, in which Ge2–O8 forms. In its place this is the structure relaxed with Ge2–O8 held apart, from which DFT falls to the bonded side when it's let go.", "force_left_on_that_bond_eV_per_ang": 0.01, "free_energy_at_25_C_kJ_per_mol": {"ωB97M-V": 153.4, "PBE0-D3(BJ)": 159.9, "r²SCAN-D4": 159.6, "LC-ωPBE-D3(BJ)": 175.8, "ωB97M-V in C-PCM": 154.5}, "energy_without_thermal_terms_by_ωB97M-V_kJ_per_mol": 91.5, "centre": "Ge2", "centre's_charge": 0.73, "centre's_neighbours": [{"atoms": "Ge2–Ge3", "group": "GeH₃, which leaves", "length_ang": 5.31, "bond_order": 0, "charge": -0.4}, {"atoms": "Ge2–Ge1", "group": "GeH₃", "length_ang": 2.435, "bond_order": 0.97, "charge": 0.27, "angle_from_the_leaving_atom": 47}, {"atoms": "Ge2–F4", "group": "F", "length_ang": 1.842, "bond_order": 0.55, "charge": -0.59, "hydrogen_bonds_accepted": 1, "angle_from_the_leaving_atom": 128}, {"atoms": "Ge2–O8", "group": "OH₂", "length_ang": 3.46, "bond_order": 0, "charge": -0.78, "hydrogen_bonds_accepted": 1, "angle_from_the_leaving_atom": 39}, {"atoms": "Ge2–H12", "group": "H", "length_ang": 1.539, "bond_order": 0.95, "charge": -0.08, "angle_from_the_leaving_atom": 128}, {"atoms": "Ge2–H13", "group": "H", "length_ang": 1.531, "bond_order": 0.94, "charge": -0.09, "angle_from_the_leaving_atom": 75}], "other_imaginary_modes_counted_as_real_per_cm": ["25i"]}, {"point": "intermediate 2", "what": "an intermediate with the bond broken and a new group on the centre", "molecules": "Ge₂H₇OF + GeH₃⁻ + NH₄⁺ + 2 H₂O", "free_energy_at_25_C_kJ_per_mol": {"ωB97M-V": 147.3, "PBE0-D3(BJ)": 155.4, "r²SCAN-D4": 151.8, "LC-ωPBE-D3(BJ)": 170.3, "ωB97M-V in C-PCM": 146.7}, "energy_without_thermal_terms_by_ωB97M-V_kJ_per_mol": 80.8, "centre": "Ge2", "centre's_charge": 0.7, "centre's_neighbours": [{"atoms": "Ge2–Ge3", "group": "GeH₃, which leaves", "length_ang": 5.724, "bond_order": 0, "charge": -0.41}, {"atoms": "Ge2–Ge1", "group": "GeH₃", "length_ang": 2.433, "bond_order": 0.97, "charge": 0.27, "angle_from_the_leaving_atom": 42}, {"atoms": "Ge2–F4", "group": "F", "length_ang": 1.91, "bond_order": 0.45, "charge": -0.63, "hydrogen_bonds_accepted": 1, "angle_from_the_leaving_atom": 117}, {"atoms": "Ge2–O8", "group": "OH₂", "length_ang": 2.405, "bond_order": 0.21, "charge": -0.75, "hydrogen_bonds_accepted": 0, "angle_from_the_leaving_atom": 65}, {"atoms": "Ge2–H12", "group": "H", "length_ang": 1.533, "bond_order": 0.94, "charge": -0.09, "angle_from_the_leaving_atom": 141}, {"atoms": "Ge2–H13", "group": "H", "length_ang": 1.532, "bond_order": 0.94, "charge": -0.1, "angle_from_the_leaving_atom": 82}]}, {"point": "saddle 1", "what": "Between the two ends of its descents, H22 moves from O6 to Ge3.", "unstable_mode_per_cm": "1361i", "that_mode_mostly_changes": ["O6–H22", "Ge3–H22"], "free_energy_at_25_C_kJ_per_mol": {"ωB97M-V": 166.2, "PBE0-D3(BJ)": 167.2, "r²SCAN-D4": 155.1, "LC-ωPBE-D3(BJ)": 178.3, "ωB97M-V in C-PCM": 156.2}, "energy_without_thermal_terms_by_ωB97M-V_kJ_per_mol": 109.4, "centre": "Ge2", "centre's_charge": 0.69, "centre's_neighbours": [{"atoms": "Ge2–Ge3", "group": "GeH₃, which leaves", "length_ang": 4.374, "bond_order": 0, "charge": -0.12}, {"atoms": "Ge2–Ge1", "group": "GeH₃", "length_ang": 2.432, "bond_order": 0.97, "charge": 0.25, "angle_from_the_leaving_atom": 68}, {"atoms": "Ge2–F4", "group": "F", "length_ang": 2.008, "bond_order": 0.35, "charge": -0.67, "hydrogen_bonds_accepted": 1, "angle_from_the_leaving_atom": 142}, {"atoms": "Ge2–O6", "group": "OH₂", "length_ang": 2.133, "bond_order": 0.37, "charge": -0.76, "hydrogen_bonds_accepted": 1, "angle_from_the_leaving_atom": 41}, {"atoms": "Ge2–H12", "group": "H", "length_ang": 1.535, "bond_order": 0.94, "charge": -0.1, "angle_from_the_leaving_atom": 76}, {"atoms": "Ge2–H13", "group": "H", "length_ang": 1.534, "bond_order": 0.94, "charge": -0.1, "angle_from_the_leaving_atom": 128}], "other_changing_bonds": [{"atoms": "Ge3–H22", "length_ang": 1.838, "bond_order": 0.56}, {"atoms": "O6–H22", "length_ang": 1.261, "bond_order": 0.37}]}, {"point": "the products' complex", "molecules": "Ge₂H₆OF⁻ + GeH₄ + NH₄⁺ + 2 H₂O", "free_energy_at_25_C_kJ_per_mol": {"ωB97M-V": 77.5, "PBE0-D3(BJ)": 91.7, "r²SCAN-D4": 81.0, "LC-ωPBE-D3(BJ)": 83.5, "ωB97M-V in C-PCM": 74.9}, "energy_without_thermal_terms_by_ωB97M-V_kJ_per_mol": 13.8, "centre": "Ge2", "centre's_charge": 0.7, "centre's_neighbours": [{"atoms": "Ge2–Ge3", "group": "GeH₄, which leaves", "length_ang": 4.466, "bond_order": 0, "charge": 0.39}, {"atoms": "Ge2–Ge1", "group": "GeH₃", "length_ang": 2.431, "bond_order": 0.96, "charge": 0.23}, {"atoms": "Ge2–F4", "group": "F", "length_ang": 2.207, "bond_order": 0.24, "charge": -0.71, "hydrogen_bonds_accepted": 1}, {"atoms": "Ge2–O8", "group": "OH", "length_ang": 1.946, "bond_order": 0.54, "charge": -0.89, "hydrogen_bonds_accepted": 1}, {"atoms": "Ge2–H12", "group": "H", "length_ang": 1.539, "bond_order": 0.93, "charge": -0.11}, {"atoms": "Ge2–H13", "group": "H", "length_ang": 1.535, "bond_order": 0.94, "charge": -0.11}]}], "barrier": {"at_25_C_kJ_per_mol": {"ωB97M-V": 166.2, "PBE0-D3(BJ)": 167.2, "r²SCAN-D4": 159.6, "LC-ωPBE-D3(BJ)": 178.3, "ωB97M-V in C-PCM": 156.2}, "range_over_the_methods_kJ_per_mol": 22.1, "that_range_as_percent_of_ωB97M-V's_barrier": 13, "by_ωB97M-V_it_runs": "from the separate reactants to saddle 1", "its_parts_by_ωB97M-V_kJ_per_mol": {"energy_in_a_vacuum": 71.2, "the_continuum": 38.2, "zero_point_energy": -4.5, "thermal_enthalpy": -3.8, "minus_T_times_entropy": 65.0}, "the_same_rise_by_the_structures'_B3LYP-D4_kJ_per_mol": 171.4}, "rates": [{"celsius": 25, "barrier_by_ωB97M-V_kJ_per_mol": 166.2, "log10_of_the_rate_per_second_with_1_mol_per_L_of_etchant_with_its_parts_together": {"ωB97M-V": -16.3, "PBE0-D3(BJ)": -16.5, "r²SCAN-D4": -15.2, "LC-ωPBE-D3(BJ)": -18.4, "ωB97M-V in C-PCM": -14.6}}, {"celsius": 80, "barrier_by_ωB97M-V_kJ_per_mol": 177.5, "log10_of_the_rate_per_second_with_1_mol_per_L_of_etchant_with_its_parts_together": {"ωB97M-V": -13.4, "PBE0-D3(BJ)": -13.5, "r²SCAN-D4": -12.3, "LC-ωPBE-D3(BJ)": -15.2, "ωB97M-V in C-PCM": -11.9}}], "another_path": {"mechanism": "direct: no adduct of the new group was found to lie on the path", "points": ["the reactants' complex", "held point 1", "intermediate 1", {"point": "saddle 2", "what": "Between the two ends of its descents, H20 moves from N5 to Ge3.", "unstable_mode_per_cm": "1428i", "that_mode_mostly_changes": ["N5–H20", "Ge3–H20"], "free_energy_at_25_C_kJ_per_mol": {"ωB97M-V": 168.9, "PBE0-D3(BJ)": 168.1, "r²SCAN-D4": 164.0, "LC-ωPBE-D3(BJ)": 182.0, "ωB97M-V in C-PCM": 169.8}, "energy_without_thermal_terms_by_ωB97M-V_kJ_per_mol": 121.8, "centre": "Ge2", "centre's_charge": 0.71, "centre's_neighbours": [{"atoms": "Ge2–Ge3", "group": "GeH₄, which leaves", "length_ang": 3.743, "bond_order": 0.03, "charge": -0.04}, {"atoms": "Ge2–Ge1", "group": "GeH₃", "length_ang": 2.44, "bond_order": 0.97, "charge": 0.27, "angle_from_the_leaving_atom": 79}, {"atoms": "Ge2–F4", "group": "F", "length_ang": 1.851, "bond_order": 0.54, "charge": -0.59, "hydrogen_bonds_accepted": 1, "angle_from_the_leaving_atom": 164}, {"atoms": "Ge2–H12", "group": "H", "length_ang": 1.535, "bond_order": 0.94, "charge": -0.09, "angle_from_the_leaving_atom": 66}, {"atoms": "Ge2–H13", "group": "H", "length_ang": 1.537, "bond_order": 0.94, "charge": -0.08, "angle_from_the_leaving_atom": 93}], "other_changing_bonds": [{"atoms": "Ge3–H20", "length_ang": 1.816, "bond_order": 0.61}, {"atoms": "N5–H20", "length_ang": 1.403, "bond_order": 0.34}], "other_imaginary_modes_counted_as_real_per_cm": ["24i"]}, "the products' complex"], "barrier_at_25_C_kJ_per_mol": {"ωB97M-V": 168.9, "PBE0-D3(BJ)": 168.1, "r²SCAN-D4": 164.0, "LC-ωPBE-D3(BJ)": 182.0, "ωB97M-V in C-PCM": 169.8}}, "net_reaction": {"about": "That bond's reaction with the neutral reagent, between separate molecules in the continuum with no explicit water, each at 1 mol/L but for water, which is pure. Against eight measured equilibria, ωB97M-V's net reactions are 28 kJ/mol (109%) too favourable for the four in which HF replaces a borate's OH, and 6 (47%) off on average for the rest. Against the NBS tables (Wagman et al., J. Phys. Chem. Ref. Data 11, Suppl. 2, 1982), ωB97M-V in SMD hydrates a lone HF 14 kJ/mol (43%) too weakly, and a water 4 kJ/mol (16%) too strongly, which by itself makes the side with HF too high.", "smiles": "F + [GeH3][GeH2][GeH3] >> [F][GeH2][GeH3] + [GeH4]", "free_energy_at_25_C_kJ_per_mol": {"ωB97M-V": -25.9, "PBE0-D3(BJ)": -11.1, "r²SCAN-D4": -23.6, "LC-ωPBE-D3(BJ)": -20.6, "CCSD(T)": -14.6, "ωB97M-V in C-PCM": -20.6}, "energy_without_thermal_terms_by_ωB97M-V_kJ_per_mol": -13.9}, "starts_in_the_search": 9881, "series": ["Ge–GeH₃, with H or GeH₃ on the centre, in which what changes is the number of GeH₃ groups on the centre", "Ge(GeH₃)–GeH₃, with H or OH on the centre, in which what changes is the number of OH groups on the centre", "Ge(GeH₃)–GeH₃, with H or F on the centre, in which what changes is the number of F groups on the centre", "MH₂ with two M′H₃ groups, one of which leaves, in which what changes is the elements M and M′", "GeH₂(GeH₃)–GeH₃ with each etchant"], "structures_ang": {"the separate cluster": ["Ge 0.078 -1.775 1.013", "Ge -0.942 0.286 0.205", "Ge 0.616 1.564 -1.163", "H 1.325 -1.458 1.865", "H -0.905 -2.591 1.881", "H 0.518 -2.656 -0.175", "H -2.202 -0.053 -0.624", "H -1.400 1.145 1.406", "H -0.028 2.865 -1.689", "H 1.074 0.728 -2.376", "H 1.867 1.945 -0.344"], "the reactants' complex": ["Ge 1.753 -2.026 -1.094", "Ge 0.681 0.030 -1.837", "Ge -1.629 -0.400 -2.482", "F 0.808 0.447 2.447", "N -1.220 -0.840 1.433", "O -2.495 1.586 0.634", "O -0.169 2.691 1.584", "O 3.304 0.385 1.706", "H 1.805 -3.054 -2.245", "H 0.964 -2.656 0.073", "H 3.200 -1.777 -0.613", "H 1.452 0.606 -3.046", "H 0.728 1.085 -0.713", "H -1.687 -1.052 -3.880", "H -2.456 0.905 -2.525", "H -2.304 -1.359 -1.480", "H -1.744 -1.374 2.132", "H -0.354 -0.396 1.871", "H -0.948 -1.467 0.669", "H -1.814 -0.068 1.058", "H -2.557 1.718 -0.324", "H -1.677 2.072 0.911", "H 0.393 2.968 0.845", "H 0.254 1.852 1.926", "H 3.370 -0.254 0.981", "H 2.344 0.377 1.968"], "held point 1": ["Ge -0.402 -0.636 -2.051", "Ge 1.612 -0.344 -0.706", "Ge -0.237 -3.652 0.558", "F 2.541 0.977 -1.601", "N -1.459 1.022 1.472", "O 0.808 3.087 -1.922", "O 0.140 3.202 0.742", "O -0.037 -1.040 2.750", "H -0.397 -2.035 -2.689", "H -0.388 0.438 -3.158", "H -1.667 -0.466 -1.197", "H 1.468 0.289 0.683", "H 2.635 -1.489 -0.729", "H -0.320 -4.959 1.478", "H -1.627 -3.914 -0.187", "H 0.657 -4.337 -0.575", "H -2.222 1.337 2.079", "H -0.857 1.841 1.207", "H -1.860 0.614 0.620", "H -0.896 0.286 1.965", "H 0.085 2.702 -2.442", "H 1.489 2.384 -1.902", "H -0.286 4.057 0.906", "H 0.346 3.197 -0.227", "H -0.022 -1.763 2.065", "H 0.896 -0.797 2.860"], "intermediate 1": ["Ge 0.607 0.232 2.650", "Ge -0.745 -1.320 1.353", "Ge 2.448 -2.209 0.029", "F -2.442 -0.499 1.509", "N -2.297 1.433 -0.536", "O 1.253 0.333 -1.888", "O 0.331 2.472 -0.385", "O -1.365 -0.116 -2.725", "H -0.259 1.437 3.067", "H 1.132 -0.482 3.908", "H 1.796 0.723 1.808", "H -1.098 -2.682 1.970", "H -0.688 -1.307 -0.176", "H 2.444 -3.792 -0.218", "H 3.547 -2.268 1.192", "H 1.215 -2.299 1.097", "H 0.745 1.723 -0.878", "H -2.527 0.804 0.254", "H -3.054 2.107 -0.687", "H -2.136 0.864 -1.398", "H 1.677 -0.412 -1.381", "H 1.897 0.563 -2.577", "H -1.400 1.930 -0.336", "H 0.797 2.500 0.464", "H -0.411 0.003 -2.503", "H -1.466 0.260 -3.612"], "held point 2": ["Ge 1.184 -1.959 -0.912", "Ge 2.367 0.168 -0.848", "Ge -1.679 -1.800 1.972", "F 2.391 0.669 -2.620", "N -1.554 1.108 -0.580", "O -0.100 2.335 1.518", "O -0.313 0.968 -3.143", "O 1.135 0.040 2.383", "H -0.327 -1.724 -1.030", "H 1.693 -2.709 -2.158", "H 1.507 -2.773 0.350", "H 3.867 0.101 -0.513", "H 1.692 1.390 -0.218", "H -2.511 -1.293 0.690", "H -1.692 -3.331 1.504", "H -2.983 -1.936 2.897", "H -1.040 1.050 -1.488", "H -1.780 0.162 -0.233", "H -0.988 1.602 0.151", "H -2.431 1.619 -0.725", "H -0.716 2.621 2.210", "H 0.374 1.555 1.902", "H 0.663 0.921 -3.099", "H -0.504 1.768 -3.656", "H 0.344 -0.568 2.333", "H 1.403 0.014 3.315"], "intermediate 2": ["Ge 1.490 -1.451 -0.208", "Ge 2.032 0.243 1.452", "Ge -2.636 -1.700 -1.232", "F 3.305 1.190 0.388", "N -0.903 1.657 -0.870", "O -1.754 0.101 1.447", "O 1.765 2.311 -1.525", "O 0.366 -0.725 2.891", "H 2.805 -1.910 -0.871", "H 0.805 -2.660 0.452", "H 0.568 -0.867 -1.290", "H 2.986 -0.106 2.600", "H 1.125 1.456 1.684", "H -4.013 -2.034 -1.980", "H -2.135 -0.670 -2.363", "H -1.843 -2.944 -1.851", "H -1.049 1.246 0.073", "H -1.251 0.973 -1.558", "H -1.449 2.520 -0.953", "H 0.109 1.861 -1.058", "H -2.533 0.429 1.922", "H -2.111 -0.551 0.777", "H 1.988 1.905 -2.376", "H 2.407 1.927 -0.885", "H -0.483 -0.508 2.422", "H 0.409 -1.694 2.911"], "saddle 1": ["Ge 1.605 0.193 -0.424", "Ge 0.061 -1.542 0.298", "Ge -0.245 -0.771 -3.996", "F 1.371 -2.118 1.708", "N -0.373 1.849 2.400", "O -1.391 -0.887 -1.119", "O -1.977 1.473 0.113", "O 0.965 -0.326 3.598", "H 0.941 1.222 -1.357", "H 2.162 0.932 0.810", "H 2.790 -0.456 -1.168", "H 0.101 -2.937 -0.342", "H -0.993 -1.305 1.387", "H -0.177 0.645 -4.687", "H 1.254 -1.226 -4.169", "H -0.916 -1.605 -5.154", "H 0.103 0.999 2.794", "H -0.938 1.624 1.544", "H -0.988 2.253 3.113", "H 0.342 2.542 2.153", "H -2.156 -1.486 -1.150", "H -0.954 -0.855 -2.302", "H -1.805 0.638 -0.395", "H -1.784 2.188 -0.512", "H 1.822 -0.018 3.929", "H 1.181 -1.025 2.928"], "the products' complex": ["Ge 0.043 -0.934 -1.136", "Ge 1.216 0.153 0.695", "Ge 0.104 -4.100 1.483", "F 2.651 0.672 -0.900", "N -1.194 2.773 -1.125", "O -2.140 1.195 1.008", "O 1.456 2.634 -2.028", "O -0.091 -0.112 2.111", "H 0.964 -1.943 -1.855", "H -1.202 -1.702 -0.638", "H -0.429 0.093 -2.188", "H 2.403 -0.579 1.345", "H 1.164 1.676 0.879", "H -0.868 -3.186 2.252", "H -0.628 -4.727 0.285", "H 0.606 -5.212 2.421", "H -0.178 2.681 -1.385", "H -1.460 2.145 -0.325", "H -1.390 3.746 -0.868", "H -1.767 2.529 -1.940", "H -2.742 0.532 0.637", "H 1.296 -3.268 0.982", "H 1.966 1.882 -1.597", "H 1.943 3.439 -1.796", "H -1.422 0.664 1.464", "H -0.303 -1.052 2.221"], "saddle 2": ["Ge 1.802 0.213 -0.548", "Ge 0.614 -1.908 -0.336", "Ge 1.040 -0.943 3.255", "F -0.052 -2.172 -2.043", "N -0.654 1.544 2.111", "O -0.056 -0.019 -3.726", "O -2.499 0.510 -0.031", "O -1.730 1.699 -2.392", "H 2.611 0.159 -1.857", "H 0.794 1.369 -0.610", "H 2.753 0.405 0.644", "H -0.686 -1.958 0.479", "H 1.465 -3.177 -0.172", "H 1.481 -1.992 2.157", "H 2.437 -0.669 3.926", "H 0.389 -1.915 4.307", "H -1.295 1.224 1.368", "H -1.200 1.990 2.853", "H -0.016 2.239 1.717", "H 0.078 0.465 2.629", "H -0.030 -0.821 -3.162", "H 0.850 0.327 -3.697", "H -2.224 0.902 -0.896", "H -2.261 -0.427 -0.097", "H -2.483 1.854 -2.981", "H -1.128 1.099 -2.898"]}, "run_times": ["search by a learned potential (OrbMol-v2) plus a model of solvation (26 atoms): 572 s on 32 vCPUs (AMD EPYC).", "convergence of saddles, with the descents to their ends, by B3LYP-D4 in C-PCM water, in PySCF, 5 runs (26 atoms): 513 to 1,171 s each on 8 vCPUs (AMD EPYC, Intel Xeon).", "relaxation of the lowest candidates by B3LYP-D4 in C-PCM water, in PySCF, 5 runs (26 atoms): 69 to 748 s each on 8 vCPUs (AMD EPYC, Intel Xeon).", "vibrations by B3LYP-D4 in C-PCM water, in PySCF, 9 runs (26 atoms): 819 to 1,288 s each on 16 vCPUs (AMD EPYC, Intel Xeon).", "def2-TZVPD single points in PySCF, in four functionals in SMD water, and in ωB97M-V also in C-PCM and a vacuum, 15 runs (2 to 26 atoms): 11 to 1,181 s each on 4 vCPUs (AMD EPYC, Intel Xeon).", "search by a learned potential (OrbMol-v2) plus a model of solvation, 3 runs (11 to 15 atoms): 83 to 397 s each on 16 vCPUs (AMD EPYC).", "relaxation of the lowest candidates by B3LYP-D4 in C-PCM water, in PySCF, 9 runs (2 to 15 atoms): 12 to 224 s each on 4 vCPUs (AMD EPYC, Intel Xeon).", "vibrations by B3LYP-D4 in C-PCM water, in PySCF, 5 runs (2 to 15 atoms): 7 to 250 s each on 4 vCPUs (AMD EPYC).", "search by a learned potential (OrbMol-v2) plus a model of solvation, 3 runs (2 to 8 atoms): 11 to 151 s each on 4 vCPUs (AMD EPYC)."]}